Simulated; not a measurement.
{"formula": "TlTaOBr2Cl2", "space_group": "C2", "property": "band gap", "method": {"name": "HSE06, without phonons or spin–orbit coupling, but for the values that name the coupling", "program": "dft", "known_error": "In our tests on 25 oxides of early transition metals to which it gave 2 to 4 eV, HSE06 missed the measured gap, mostly an edge of absorption, by 0.4 eV on average, and was usually too wide."}, "notes": ["The change that spin–orbit coupling makes to the gap is from HSE06 made self-consistent with it.", "In our tests on five halides of Tl or Pb, HSE06's gap with the coupling was 0.4 to 1.0 eV narrower than the measured one.", "Coordinates of k are in the reciprocal axes of the conventional cell."], "values": {"band_gap_eV": 2.35, "gap_type": "indirect", "valence_top_at": "zone-boundary point k = (0, 0, 0.5)", "conduction_bottom_at": "zone-boundary point k = (0.5, 0.5, 0)", "least_direct_gap_eV": 2.79, "least_direct_gap_at": "zone-boundary point k = (0, 0, 0.5)", "band_gap_with_spin_orbit_eV": 2.27, "least_direct_gap_with_spin_orbit_eV": 2.65}, "structure": {"cell": {"a": 12.869, "b": 3.882, "c": 7.509, "beta": 105.99}, "sites": [["Tl", "2a", 0, 0, 0], ["Ta", "2b", 0, 0.4732, 0.5], ["O", "2b", 0, -0.0013, 0.5], ["Br", "4c", 0.1461, 0.5053, 0.3312], ["Cl", "4c", 0.1356, 0.5055, 0.7909]], "relaxed_in": "r²SCAN+rVV10", "starting_structure": "a calculated one from the Open Quantum Materials Database"}, "ground_state": {"method": "r²SCAN+rVV10", "program": "dft", "energy_above_hull_meV_per_atom": 7, "band_gap_eV": 1.82, "band_gap_with_spin_orbit_eV": 1.74, "magnetic_order": "none"}, "run_times": {"this_property": ["HSE06 single point with band energies, 2 runs (7 atoms, bands at 2 k-points): 10 s (25 k-points) and 19 s (60 k-points) on 16 vCPUs (Intel Xeon).", "HSE06+SOC single point with band energies (7 atoms, 25 k-points, bands at 2 k-points): 64 s on 16 vCPUs (Intel Xeon).", "Together these used 25 vCPU-minutes."]}}